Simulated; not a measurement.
{"subject": "A step of wet etching: the Si–N bond of Si(NH₂)F₂–N(SiH₃)₂, attacked in water by water, helped by NH₃, with 3 further water molecules", "context": "The cluster is a free molecule that stands for one site of silicon nitride, with no lattice to hold it. The etchant is met in ammonia and the SC-1 clean. Clusters and etchants are crossed systematically, so this needn't be a workable etch, and one step's rate isn't a film's etch rate.", "cluster_smiles": "N[Si:1](F)(F)[N:2]([SiH3])[SiH3]", "etchant_smiles": "[OH2:3].N", "numbered_atoms": "1 is the centre, 2 leaves it, and 3 or an atom like it attacks. Protons on N, O, S and halogens are free to move, so the names are of the starting forms.", "total_charge": 0, "method": {"search": "A learned potential (OrbMol-v2), with a correction for the solvent that we fitted to DFT, searched at random for the complexes, intermediates and saddles, with protons passing directly or by way of the other molecules. It kept only paths on which the named etchant breaks the named bond, though a water may bind the centre too, and which leave the cluster's other bonds whole. So an attack by another of the molecules, on another bond or on a capping group may be faster. Most of that search ran on a quicker network that we taught to copy the potential, which then refined the lowest. All structures are closed shells, so no path by way of radicals, or of the solid's own electrons and holes, was searched.", "structures_and_vibrations": "B3LYP-D4 in PySCF, in a C-PCM continuum of water with SMD's radii (but at least 2 Å for metals), then converged the lowest candidates, followed each saddle downhill to both its ends by relaxations in short steps, and gave the vibrations, by differences of its forces. Its basis is def2-SVP on H to F, and def2-TZVP on heavier atoms without the main groups' f functions, with diffuse functions on N, chalcogens and halogens. Every structure, vibration and energy here is from DFT or beyond. ", "energies": "Final energies are single points by PySCF, in the def2-TZVPD basis with density fitting, in SMD's continuum of water at 25 °C, with SMD18's radii for Br and I and at least 2 Å for each metal. Elements past Kr have def2's scalar-relativistic core potentials, and there is no other relativity, no spin–orbit coupling and no counterpoise correction. The second continuum is C-PCM, with 1.2 times the van der Waals radii (1.32 Å for H, and at least 2.4 Å for metals) and no surface tensions. The values in a vacuum are on the same structures. There most ions with two or more negative charges don't bind their last electrons, which only the basis holds in. CCSD(T) is a composite estimate of its basis limit in a vacuum, with ωB97M-V's solvation energy added: Hartree–Fock in quadruple zeta, MP2's correlation extrapolated from triple and quadruple zeta (both by PySCF), and Psi4's DLPNO-CCSD(T) less its local MP2 in triple zeta, with its normal cut-offs, but for a tight one on pairs and looser ones on triples. The bases are jun-cc-pV(n+d)Z for H, B to F and Al to Cl, cc-pwCVnZ for the d block, and aug-cc-pwCVnZ less its highest diffuse shell for the heavier p block, with core potentials from Cu on. The d block's outer cores and the heavier p block's d shells are correlated, and other cores are frozen. On 14 small reactions of ours, the local approximation was 0.014 eV (0.6% of their mean size) from canonical CCSD(T) on average, and at most 0.04 eV (3%), and bound every complex a little too weakly.", "charges_and_bond_orders": "Charges, Wiberg's bond orders (both in intrinsic atomic orbitals) and frontier levels are ωB97M-V's in SMD. Atoms are numbered by their lines in that point's own structure, and angles are in degrees.", "free_energies": "A free energy adds to each method's energy the zero-point and thermal terms of a rigid rotor and harmonic oscillator, with Grimme's free-rotor entropy for soft modes, at 1 mol/L. Each state is the lowest arrangement that was found for it, with no symmetry number or entropy of conformers, so values are for one bond. Changes of conformer and of hydrogen bonds, the moves of protons away from an intermediate's centre or within the reactants' and products' complexes, and a metal's uptake of water are all taken to be fast.", "barriers_and_rates": "The barrier is the largest rise in free energy along the path, from the separate reactants, their complex, or any intermediate that is reached before that rise's top. B3LYP-D4, with estimated thermal terms, judges which minima off the path are so reached. But where such a minimum seemed deep enough to raise the barrier, and its way in lay within about 30 kJ/mol of that top, ωB97M-V at 25 °C settles it for all methods. Every method's barrier is along the path that is lowest by ωB97M-V, which needn't be its own lowest. Rates are Eyring's, with no tunnelling or recrossing. The continuum is that of pure water at 25 °C at every temperature, which is a rough stand-in for a hot or concentrated bath, and its own entropy is counted in the energy. Bringing molecules together costs a gas's entropy here, so a barrier from the separate reactants probably grows too fast with temperature, by roughly 15 kJ/mol in 100 K, and these rates give no reliable activation energy."}, "known_errors": "These calculations missed their check against measurements, in every method. On 31 measured rates of molecules in water, ωB97M-V's barriers are 13 kJ/mol (17%) off on average, which is over a hundredfold in rate. It orders 49 of 53 clearly different pairs of molecules' rates rightly, but its differences are about as far off as the measured ones are large. Against 19 etch rates of Si, Ge and their compounds, each taken as one site's barrier, it's 27 kJ/mol (30%) off, and orders only 16 of 21 clear pairs rightly, so it doesn't predict selectivities. Its 22 activation energies are 30 kJ/mol (51%) too low on average. No molecule tested an oxidation, fluoride's attack on Si, or any bond of Si or Ge but Si–O, and nothing tested HfO₂, ZrO₂, a low-k film or any III–V compound but AlN. For Si–N bonds, ωB97M-V's barriers are 38 kJ/mol (40%) too low on average against six etch rates of silicon nitride, and they wrongly make it faster than silica in dilute HF. Water's own path also runs in such a bath, so a barrier above water's doesn't mean that this etchant slows the step. In our own tests, three new searches in place of the one, with an earlier and less thorough way of following them up, moved 102 barriers by 4 kJ/mol (6%) on average, 13 of them by over 10, and by at most 26. Converging and vibrating the structures again in a triple-zeta basis on every atom moved 21 smaller cases' barriers by 1.2 kJ/mol (1.4%) on average, and by at most 4. The forces leave out the grid's response. Adding it, on a finer grid, moved 34 structures' free energies by 0.3 kJ/mol on average (0.4% of a typical barrier), and by at most 3.", "separate_reactants": {"about": "The zero of every level is the cluster alone at 1 mol/L, and the etchant together with its waters at 1 mol/L, each in the continuum.", "cluster": {"centre": "Si2", "centre's_charge": 1.95, "centre's_neighbours": [{"atoms": "Si2–N5", "group": "N(Si)(Si), which leaves", "length_ang": 1.698, "bond_order": 0.79, "charge": -1.35, "hydrogen_bonds_accepted": 0}, {"atoms": "Si2–N1", "group": "NH₂", "length_ang": 1.677, "bond_order": 0.87, "charge": -1.05, "hydrogen_bonds_accepted": 0, "angle_from_the_leaving_atom": 112}, {"atoms": "Si2–F3", "group": "F", "length_ang": 1.615, "bond_order": 0.62, "charge": -0.58, "hydrogen_bonds_accepted": 0, "angle_from_the_leaving_atom": 108}, {"atoms": "Si2–F4", "group": "F", "length_ang": 1.611, "bond_order": 0.63, "charge": -0.58, "hydrogen_bonds_accepted": 0, "angle_from_the_leaving_atom": 113}], "highest_filled_eV": -10.214, "lowest_empty_eV": 0.811}, "etchant_with_its_waters": {"molecules": "NH₃ + 4 H₂O", "highest_filled_eV": -10.638, "imaginary_modes_counted_as_real_per_cm": ["34i"]}}, "mechanism": "associative: the centre takes a new group, and the bond breaks afterwards", "lowest_path_found": [{"point": "the reactants' complex", "molecules": "Si₃H₈N₂F₂ + NH₃ + 4 H₂O", "free_energy_at_25_C_kJ_per_mol": {"ωB97M-V": 31.7, "PBE0-D3(BJ)": 27.9, "r²SCAN-D4": 28.8, "LC-ωPBE-D3(BJ)": 30.5, "ωB97M-V in C-PCM": 37.0}, "energy_without_thermal_terms_by_ωB97M-V_kJ_per_mol": -25.4, "centre": "Si2", "centre's_charge": 1.95, "centre's_neighbours": [{"atoms": "Si2–N5", "group": "N(Si)(Si), which leaves", "length_ang": 1.699, "bond_order": 0.8, "charge": -1.34, "hydrogen_bonds_accepted": 0}, {"atoms": "Si2–N1", "group": "NH₂", "length_ang": 1.68, "bond_order": 0.86, "charge": -1.05, "hydrogen_bonds_accepted": 1, "angle_from_the_leaving_atom": 116}, {"atoms": "Si2–F3", "group": "F", "length_ang": 1.613, "bond_order": 0.63, "charge": -0.58, "hydrogen_bonds_accepted": 0, "angle_from_the_leaving_atom": 113}, {"atoms": "Si2–F4", "group": "F", "length_ang": 1.616, "bond_order": 0.61, "charge": -0.58, "hydrogen_bonds_accepted": 0, "angle_from_the_leaving_atom": 105}]}, {"point": "saddle 1", "what": "Between the two ends of its descents, Si2–O8 forms.", "unstable_mode_per_cm": "44i", "that_mode_mostly_changes": ["Si2–O8"], "free_energy_at_25_C_kJ_per_mol": {"ωB97M-V": 34.5, "PBE0-D3(BJ)": 34.3, "r²SCAN-D4": 32.5, "LC-ωPBE-D3(BJ)": 35.4, "ωB97M-V in C-PCM": 40.8}, "energy_without_thermal_terms_by_ωB97M-V_kJ_per_mol": -23.9, "centre": "Si2", "centre's_charge": 1.94, "centre's_neighbours": [{"atoms": "Si2–N5", "group": "N(Si)(Si), which leaves", "length_ang": 1.701, "bond_order": 0.8, "charge": -1.34, "hydrogen_bonds_accepted": 0}, {"atoms": "Si2–N1", "group": "NH₂", "length_ang": 1.694, "bond_order": 0.83, "charge": -1.02, "hydrogen_bonds_accepted": 1, "angle_from_the_leaving_atom": 119}, {"atoms": "Si2–F3", "group": "F", "length_ang": 1.61, "bond_order": 0.62, "charge": -0.57, "hydrogen_bonds_accepted": 0, "angle_from_the_leaving_atom": 109}, {"atoms": "Si2–F4", "group": "F", "length_ang": 1.613, "bond_order": 0.63, "charge": -0.58, "hydrogen_bonds_accepted": 0, "angle_from_the_leaving_atom": 109}, {"atoms": "Si2–O8", "group": "OH₂", "length_ang": 3.235, "bond_order": 0, "charge": -0.84, "hydrogen_bonds_accepted": 0, "angle_from_the_leaving_atom": 82}]}, {"point": "intermediate 1", "what": "an adduct", "molecules": "Si₃H₁₀N₂OF₂ + NH₃ + 3 H₂O", "free_energy_at_25_C_kJ_per_mol": {"ωB97M-V": 30.6, "PBE0-D3(BJ)": 29.0, "r²SCAN-D4": 22.6, "LC-ωPBE-D3(BJ)": 27.6, "ωB97M-V in C-PCM": 34.5}, "energy_without_thermal_terms_by_ωB97M-V_kJ_per_mol": -43.0, "centre": "Si2", "centre's_charge": 1.87, "centre's_neighbours": [{"atoms": "Si2–N5", "group": "N(Si)(Si), which leaves", "length_ang": 1.742, "bond_order": 0.72, "charge": -1.33, "hydrogen_bonds_accepted": 0}, {"atoms": "Si2–N1", "group": "NH₂", "length_ang": 1.728, "bond_order": 0.78, "charge": -1.01, "hydrogen_bonds_accepted": 1, "angle_from_the_leaving_atom": 126}, {"atoms": "Si2–F3", "group": "F", "length_ang": 1.646, "bond_order": 0.59, "charge": -0.6, "hydrogen_bonds_accepted": 0, "angle_from_the_leaving_atom": 116}, {"atoms": "Si2–F4", "group": "F", "length_ang": 1.702, "bond_order": 0.5, "charge": -0.63, "hydrogen_bonds_accepted": 0, "angle_from_the_leaving_atom": 94}, {"atoms": "Si2–O8", "group": "OH₂", "length_ang": 1.904, "bond_order": 0.4, "charge": -0.72, "hydrogen_bonds_accepted": 0, "angle_from_the_leaving_atom": 89}]}, {"point": "saddle 2", "what": "Between the two ends of its descents, H27 moves from O10 to O12 and H30 moves from O12 to N9.", "unstable_mode_per_cm": "594i", "that_mode_mostly_changes": ["O12–H27", "O10–H27"], "free_energy_at_25_C_kJ_per_mol": {"ωB97M-V": 21.9, "PBE0-D3(BJ)": 18.9, "r²SCAN-D4": 7.8, "LC-ωPBE-D3(BJ)": 17.0, "ωB97M-V in C-PCM": 27.7}, "energy_without_thermal_terms_by_ωB97M-V_kJ_per_mol": -37.2, "note": "By ωB97M-V, with the thermal terms, it lies under a neighbouring minimum, and so is no barrier from that side.", "centre": "Si2", "centre's_charge": 1.86, "centre's_neighbours": [{"atoms": "Si2–N5", "group": "N(Si)(Si), which leaves", "length_ang": 1.76, "bond_order": 0.68, "charge": -1.33, "hydrogen_bonds_accepted": 0}, {"atoms": "Si2–N1", "group": "NH₂", "length_ang": 1.708, "bond_order": 0.84, "charge": -1.04, "hydrogen_bonds_accepted": 0, "angle_from_the_leaving_atom": 126}, {"atoms": "Si2–F3", "group": "F", "length_ang": 1.748, "bond_order": 0.44, "charge": -0.61, "hydrogen_bonds_accepted": 1, "angle_from_the_leaving_atom": 91}, {"atoms": "Si2–F4", "group": "F", "length_ang": 1.718, "bond_order": 0.47, "charge": -0.64, "hydrogen_bonds_accepted": 0, "angle_from_the_leaving_atom": 92}, {"atoms": "Si2–O10", "group": "OH₂", "length_ang": 1.732, "bond_order": 0.57, "charge": -0.78, "hydrogen_bonds_accepted": 0, "angle_from_the_leaving_atom": 113}], "other_changing_bonds": [{"atoms": "N9–H30", "length_ang": 1.536, "bond_order": 0.25}, {"atoms": "O10–H27", "length_ang": 1.176, "bond_order": 0.44}, {"atoms": "O12–H27", "length_ang": 1.24, "bond_order": 0.39}, {"atoms": "O12–H30", "length_ang": 1.063, "bond_order": 0.6}]}, {"point": "intermediate 2", "what": "an adduct", "molecules": "Si₃H₉N₂OF₂⁻ + NH₄⁺ + 3 H₂O", "free_energy_at_25_C_kJ_per_mol": {"ωB97M-V": -17.7, "PBE0-D3(BJ)": -17.1, "r²SCAN-D4": -25.0, "LC-ωPBE-D3(BJ)": -18.9, "ωB97M-V in C-PCM": -12.6}, "energy_without_thermal_terms_by_ωB97M-V_kJ_per_mol": -99.1, "centre": "Si2", "centre's_charge": 1.86, "centre's_neighbours": [{"atoms": "Si2–N5", "group": "N(Si)(Si), which leaves", "length_ang": 1.759, "bond_order": 0.7, "charge": -1.33, "hydrogen_bonds_accepted": 0}, {"atoms": "Si2–N1", "group": "NH₂", "length_ang": 1.745, "bond_order": 0.74, "charge": -1.0, "hydrogen_bonds_accepted": 1, "angle_from_the_leaving_atom": 123}, {"atoms": "Si2–F3", "group": "F", "length_ang": 1.754, "bond_order": 0.43, "charge": -0.61, "hydrogen_bonds_accepted": 1, "angle_from_the_leaving_atom": 91}, {"atoms": "Si2–F4", "group": "F", "length_ang": 1.732, "bond_order": 0.47, "charge": -0.64, "hydrogen_bonds_accepted": 0, "angle_from_the_leaving_atom": 92}, {"atoms": "Si2–O10", "group": "OH", "length_ang": 1.692, "bond_order": 0.67, "charge": -0.88, "hydrogen_bonds_accepted": 1, "angle_from_the_leaving_atom": 118}]}, {"point": "saddle 3", "what": "Between the two ends of its descents, H31 moves from N9 to N1.", "unstable_mode_per_cm": "1066i", "that_mode_mostly_changes": ["N1–H31", "N9–H31"], "free_energy_at_25_C_kJ_per_mol": {"ωB97M-V": -7.6, "PBE0-D3(BJ)": -12.9, "r²SCAN-D4": -20.0, "LC-ωPBE-D3(BJ)": -13.9, "ωB97M-V in C-PCM": -4.2}, "energy_without_thermal_terms_by_ωB97M-V_kJ_per_mol": -68.6, "centre": "Si2", "centre's_charge": 1.89, "centre's_neighbours": [{"atoms": "Si2–N5", "group": "N(Si)(Si), which leaves", "length_ang": 1.755, "bond_order": 0.71, "charge": -1.32, "hydrogen_bonds_accepted": 0}, {"atoms": "Si2–N1", "group": "NH₂", "length_ang": 1.786, "bond_order": 0.64, "charge": -0.92, "hydrogen_bonds_accepted": 1, "angle_from_the_leaving_atom": 117}, {"atoms": "Si2–F3", "group": "F", "length_ang": 1.736, "bond_order": 0.46, "charge": -0.64, "hydrogen_bonds_accepted": 0, "angle_from_the_leaving_atom": 91}, {"atoms": "Si2–F4", "group": "F", "length_ang": 1.716, "bond_order": 0.47, "charge": -0.64, "hydrogen_bonds_accepted": 0, "angle_from_the_leaving_atom": 91}, {"atoms": "Si2–O10", "group": "OH", "length_ang": 1.684, "bond_order": 0.69, "charge": -0.86, "hydrogen_bonds_accepted": 1, "angle_from_the_leaving_atom": 122}], "other_changing_bonds": [{"atoms": "N1–H31", "length_ang": 1.33, "bond_order": 0.4}, {"atoms": "N9–H31", "length_ang": 1.278, "bond_order": 0.46}]}, {"point": "intermediate 3", "what": "an adduct", "molecules": "Si₃H₁₀N₂OF₂ + NH₃ + 3 H₂O", "free_energy_at_25_C_kJ_per_mol": {"ωB97M-V": -18.2, "PBE0-D3(BJ)": -17.8, "r²SCAN-D4": -25.6, "LC-ωPBE-D3(BJ)": -18.9, "ωB97M-V in C-PCM": -14.4}, "energy_without_thermal_terms_by_ωB97M-V_kJ_per_mol": -91.8, "centre": "Si2", "centre's_charge": 1.89, "centre's_neighbours": [{"atoms": "Si2–N5", "group": "N(Si)(Si), which leaves", "length_ang": 1.74, "bond_order": 0.75, "charge": -1.32, "hydrogen_bonds_accepted": 0}, {"atoms": "Si2–N1", "group": "NH₃", "length_ang": 1.869, "bond_order": 0.52, "charge": -0.79, "hydrogen_bonds_accepted": 0, "angle_from_the_leaving_atom": 118}, {"atoms": "Si2–F3", "group": "F", "length_ang": 1.715, "bond_order": 0.48, "charge": -0.63, "hydrogen_bonds_accepted": 0, "angle_from_the_leaving_atom": 92}, {"atoms": "Si2–F4", "group": "F", "length_ang": 1.736, "bond_order": 0.45, "charge": -0.61, "hydrogen_bonds_accepted": 1, "angle_from_the_leaving_atom": 91}, {"atoms": "Si2–O10", "group": "OH", "length_ang": 1.648, "bond_order": 0.77, "charge": -0.9, "hydrogen_bonds_accepted": 1, "angle_from_the_leaving_atom": 125}], "imaginary_modes_counted_as_real_per_cm": ["3i"]}, {"point": "saddle 4", "what": "Between the two ends of its descents, Si2–O11 forms.", "unstable_mode_per_cm": "48i", "that_mode_mostly_changes": ["Si2–O11"], "free_energy_at_25_C_kJ_per_mol": {"ωB97M-V": 2.0, "PBE0-D3(BJ)": 8.7, "r²SCAN-D4": -2.9, "LC-ωPBE-D3(BJ)": 3.1, "ωB97M-V in C-PCM": 6.1}, "energy_without_thermal_terms_by_ωB97M-V_kJ_per_mol": -73.6, "centre": "Si2", "centre's_charge": 1.88, "centre's_neighbours": [{"atoms": "Si2–N5", "group": "N(Si)(Si), which leaves", "length_ang": 1.766, "bond_order": 0.65, "charge": -1.34, "hydrogen_bonds_accepted": 0}, {"atoms": "Si2–N1", "group": "NH₃", "length_ang": 1.952, "bond_order": 0.45, "charge": -0.75, "hydrogen_bonds_accepted": 0, "angle_from_the_leaving_atom": 96}, {"atoms": "Si2–F3", "group": "F", "length_ang": 1.68, "bond_order": 0.55, "charge": -0.62, "hydrogen_bonds_accepted": 0, "angle_from_the_leaving_atom": 102}, {"atoms": "Si2–F4", "group": "F", "length_ang": 1.681, "bond_order": 0.53, "charge": -0.61, "hydrogen_bonds_accepted": 0, "angle_from_the_leaving_atom": 99}, {"atoms": "Si2–O10", "group": "OH", "length_ang": 1.678, "bond_order": 0.68, "charge": -0.9, "hydrogen_bonds_accepted": 1, "angle_from_the_leaving_atom": 103}, {"atoms": "Si2–O11", "group": "OH₂", "length_ang": 2.55, "bond_order": 0.14, "charge": -0.77, "hydrogen_bonds_accepted": 0, "angle_from_the_leaving_atom": 175}]}, {"point": "intermediate 4", "what": "an adduct", "molecules": "Si₃H₁₂N₂O₂F₂ + NH₃ + 2 H₂O", "free_energy_at_25_C_kJ_per_mol": {"ωB97M-V": -19.7, "PBE0-D3(BJ)": -15.7, "r²SCAN-D4": -30.8, "LC-ωPBE-D3(BJ)": -22.7, "ωB97M-V in C-PCM": -17.7}, "energy_without_thermal_terms_by_ωB97M-V_kJ_per_mol": -98.3, "centre": "Si2", "centre's_charge": 1.84, "centre's_neighbours": [{"atoms": "Si2–N5", "group": "N(Si)(Si), which leaves", "length_ang": 1.828, "bond_order": 0.6, "charge": -1.32, "hydrogen_bonds_accepted": 0}, {"atoms": "Si2–N1", "group": "NH₃", "length_ang": 1.985, "bond_order": 0.42, "charge": -0.75, "hydrogen_bonds_accepted": 0, "angle_from_the_leaving_atom": 90}, {"atoms": "Si2–F3", "group": "F", "length_ang": 1.707, "bond_order": 0.48, "charge": -0.63, "hydrogen_bonds_accepted": 0, "angle_from_the_leaving_atom": 93}, {"atoms": "Si2–F4", "group": "F", "length_ang": 1.708, "bond_order": 0.48, "charge": -0.63, "hydrogen_bonds_accepted": 0, "angle_from_the_leaving_atom": 93}, {"atoms": "Si2–O10", "group": "OH", "length_ang": 1.747, "bond_order": 0.59, "charge": -0.88, "hydrogen_bonds_accepted": 1, "angle_from_the_leaving_atom": 96}, {"atoms": "Si2–O11", "group": "OH₂", "length_ang": 1.847, "bond_order": 0.45, "charge": -0.73, "hydrogen_bonds_accepted": 0, "angle_from_the_leaving_atom": 176}]}, {"point": "saddle 5", "what": "Between the two ends of its descents, H30 moves from O11 to N9.", "unstable_mode_per_cm": "455i", "that_mode_mostly_changes": ["N9–H30", "O11–H30"], "free_energy_at_25_C_kJ_per_mol": {"ωB97M-V": -21.7, "PBE0-D3(BJ)": -19.1, "r²SCAN-D4": -35.4, "LC-ωPBE-D3(BJ)": -25.9, "ωB97M-V in C-PCM": -19.1}, "energy_without_thermal_terms_by_ωB97M-V_kJ_per_mol": -97.0, "note": "By ωB97M-V, with the thermal terms, it lies under a neighbouring minimum, and so is no barrier from that side.", "centre": "Si2", "centre's_charge": 1.84, "centre's_neighbours": [{"atoms": "Si2–N5", "group": "N(Si)(Si), which leaves", "length_ang": 1.834, "bond_order": 0.59, "charge": -1.32, "hydrogen_bonds_accepted": 0}, {"atoms": "Si2–N1", "group": "NH₃", "length_ang": 1.989, "bond_order": 0.42, "charge": -0.75, "hydrogen_bonds_accepted": 0, "angle_from_the_leaving_atom": 90}, {"atoms": "Si2–F3", "group": "F", "length_ang": 1.711, "bond_order": 0.48, "charge": -0.64, "hydrogen_bonds_accepted": 0, "angle_from_the_leaving_atom": 92}, {"atoms": "Si2–F4", "group": "F", "length_ang": 1.713, "bond_order": 0.48, "charge": -0.64, "hydrogen_bonds_accepted": 0, "angle_from_the_leaving_atom": 92}, {"atoms": "Si2–O10", "group": "OH", "length_ang": 1.751, "bond_order": 0.59, "charge": -0.88, "hydrogen_bonds_accepted": 1, "angle_from_the_leaving_atom": 95}, {"atoms": "Si2–O11", "group": "OH₂", "length_ang": 1.823, "bond_order": 0.48, "charge": -0.77, "hydrogen_bonds_accepted": 0, "angle_from_the_leaving_atom": 176}], "other_changing_bonds": [{"atoms": "N9–H30", "length_ang": 1.369, "bond_order": 0.37}, {"atoms": "O11–H30", "length_ang": 1.147, "bond_order": 0.48}], "other_imaginary_modes_counted_as_real_per_cm": ["16i"]}, {"point": "intermediate 5", "what": "an adduct", "molecules": "Si₃H₁₁N₂O₂F₂⁻ + NH₄⁺ + 2 H₂O", "free_energy_at_25_C_kJ_per_mol": {"ωB97M-V": -35.4, "PBE0-D3(BJ)": -28.7, "r²SCAN-D4": -43.4, "LC-ωPBE-D3(BJ)": -39.1, "ωB97M-V in C-PCM": -27.6}, "energy_without_thermal_terms_by_ωB97M-V_kJ_per_mol": -118.9, "centre": "Si2", "centre's_charge": 1.83, "centre's_neighbours": [{"atoms": "Si2–N5", "group": "N(Si)(Si), which leaves", "length_ang": 1.849, "bond_order": 0.58, "charge": -1.32, "hydrogen_bonds_accepted": 0}, {"atoms": "Si2–N1", "group": "NH₃", "length_ang": 1.996, "bond_order": 0.41, "charge": -0.75, "hydrogen_bonds_accepted": 0, "angle_from_the_leaving_atom": 89}, {"atoms": "Si2–F3", "group": "F", "length_ang": 1.717, "bond_order": 0.47, "charge": -0.64, "hydrogen_bonds_accepted": 0, "angle_from_the_leaving_atom": 91}, {"atoms": "Si2–F4", "group": "F", "length_ang": 1.726, "bond_order": 0.47, "charge": -0.64, "hydrogen_bonds_accepted": 0, "angle_from_the_leaving_atom": 90}, {"atoms": "Si2–O10", "group": "OH", "length_ang": 1.775, "bond_order": 0.55, "charge": -0.85, "hydrogen_bonds_accepted": 2, "angle_from_the_leaving_atom": 93}, {"atoms": "Si2–O11", "group": "OH", "length_ang": 1.761, "bond_order": 0.57, "charge": -0.89, "hydrogen_bonds_accepted": 1, "angle_from_the_leaving_atom": 176}]}, {"point": "saddle 6", "what": "Between the two ends of its descents, H24 moves from N9 to N5.", "unstable_mode_per_cm": "1146i", "that_mode_mostly_changes": ["N9–H24", "N5–H24"], "free_energy_at_25_C_kJ_per_mol": {"ωB97M-V": -6.9, "PBE0-D3(BJ)": -5.9, "r²SCAN-D4": -21.4, "LC-ωPBE-D3(BJ)": -13.2, "ωB97M-V in C-PCM": -1.7}, "energy_without_thermal_terms_by_ωB97M-V_kJ_per_mol": -81.1, "centre": "Si2", "centre's_charge": 1.85, "centre's_neighbours": [{"atoms": "Si2–N5", "group": "NH(Si)(Si), which leaves", "length_ang": 1.934, "bond_order": 0.49, "charge": -1.19, "hydrogen_bonds_accepted": 0}, {"atoms": "Si2–N1", "group": "NH₃", "length_ang": 1.974, "bond_order": 0.43, "charge": -0.75, "hydrogen_bonds_accepted": 0, "angle_from_the_leaving_atom": 174}, {"atoms": "Si2–F3", "group": "F", "length_ang": 1.726, "bond_order": 0.48, "charge": -0.64, "hydrogen_bonds_accepted": 0, "angle_from_the_leaving_atom": 89}, {"atoms": "Si2–F4", "group": "F", "length_ang": 1.728, "bond_order": 0.48, "charge": -0.63, "hydrogen_bonds_accepted": 0, "angle_from_the_leaving_atom": 89}, {"atoms": "Si2–O10", "group": "OH", "length_ang": 1.733, "bond_order": 0.58, "charge": -0.9, "hydrogen_bonds_accepted": 1, "angle_from_the_leaving_atom": 94}, {"atoms": "Si2–O11", "group": "OH", "length_ang": 1.739, "bond_order": 0.58, "charge": -0.89, "hydrogen_bonds_accepted": 1, "angle_from_the_leaving_atom": 94}], "other_changing_bonds": [{"atoms": "N5–H24", "length_ang": 1.285, "bond_order": 0.44}, {"atoms": "N9–H24", "length_ang": 1.334, "bond_order": 0.4}]}, {"point": "intermediate 6", "what": "an adduct", "molecules": "Si₃H₁₂N₂O₂F₂ + NH₃ + 2 H₂O", "free_energy_at_25_C_kJ_per_mol": {"ωB97M-V": -19.6, "PBE0-D3(BJ)": -10.8, "r²SCAN-D4": -23.4, "LC-ωPBE-D3(BJ)": -21.6, "ωB97M-V in C-PCM": -14.2}, "energy_without_thermal_terms_by_ωB97M-V_kJ_per_mol": -99.8, "centre": "Si2", "centre's_charge": 1.86, "centre's_neighbours": [{"atoms": "Si2–N5", "group": "NH(Si)(Si), which leaves", "length_ang": 1.985, "bond_order": 0.43, "charge": -1.1, "hydrogen_bonds_accepted": 0}, {"atoms": "Si2–N1", "group": "NH₃", "length_ang": 1.953, "bond_order": 0.44, "charge": -0.75, "hydrogen_bonds_accepted": 0, "angle_from_the_leaving_atom": 174}, {"atoms": "Si2–F3", "group": "F", "length_ang": 1.719, "bond_order": 0.48, "charge": -0.63, "hydrogen_bonds_accepted": 0, "angle_from_the_leaving_atom": 88}, {"atoms": "Si2–F4", "group": "F", "length_ang": 1.719, "bond_order": 0.48, "charge": -0.63, "hydrogen_bonds_accepted": 0, "angle_from_the_leaving_atom": 88}, {"atoms": "Si2–O10", "group": "OH", "length_ang": 1.725, "bond_order": 0.6, "charge": -0.9, "hydrogen_bonds_accepted": 1, "angle_from_the_leaving_atom": 93}, {"atoms": "Si2–O11", "group": "OH", "length_ang": 1.731, "bond_order": 0.59, "charge": -0.9, "hydrogen_bonds_accepted": 1, "angle_from_the_leaving_atom": 93}]}, {"point": "saddle 7", "what": "Between the two ends of its descents, Si2–N5 breaks.", "unstable_mode_per_cm": "83i", "that_mode_mostly_changes": ["Si2–N5"], "free_energy_at_25_C_kJ_per_mol": {"ωB97M-V": -11.1, "PBE0-D3(BJ)": -2.9, "r²SCAN-D4": -14.6, "LC-ωPBE-D3(BJ)": -9.8, "ωB97M-V in C-PCM": -5.3}, "energy_without_thermal_terms_by_ωB97M-V_kJ_per_mol": -94.2, "centre": "Si2", "centre's_charge": 1.91, "centre's_neighbours": [{"atoms": "Si2–N5", "group": "NH(Si)(Si), which leaves", "length_ang": 2.54, "bond_order": 0.16, "charge": -1.14, "hydrogen_bonds_accepted": 0}, {"atoms": "Si2–N1", "group": "NH₃", "length_ang": 1.924, "bond_order": 0.48, "charge": -0.76, "hydrogen_bonds_accepted": 0, "angle_from_the_leaving_atom": 83}, {"atoms": "Si2–F3", "group": "F", "length_ang": 1.687, "bond_order": 0.52, "charge": -0.61, "hydrogen_bonds_accepted": 0, "angle_from_the_leaving_atom": 80}, {"atoms": "Si2–F4", "group": "F", "length_ang": 1.662, "bond_order": 0.55, "charge": -0.62, "hydrogen_bonds_accepted": 0, "angle_from_the_leaving_atom": 172}, {"atoms": "Si2–O10", "group": "OH", "length_ang": 1.696, "bond_order": 0.67, "charge": -0.92, "hydrogen_bonds_accepted": 0, "angle_from_the_leaving_atom": 85}, {"atoms": "Si2–O11", "group": "OH", "length_ang": 1.706, "bond_order": 0.63, "charge": -0.89, "hydrogen_bonds_accepted": 1, "angle_from_the_leaving_atom": 85}]}, {"point": "the products' complex", "molecules": "SiH₅NO₂F₂ + Si₂H₇N + NH₃ + 2 H₂O", "free_energy_at_25_C_kJ_per_mol": {"ωB97M-V": -50.0, "PBE0-D3(BJ)": -50.8, "r²SCAN-D4": -60.6, "LC-ωPBE-D3(BJ)": -50.6, "ωB97M-V in C-PCM": -39.0}, "energy_without_thermal_terms_by_ωB97M-V_kJ_per_mol": -125.6, "centre": "Si2", "centre's_charge": 1.95, "centre's_neighbours": [{"atoms": "Si2–N5", "group": "NH(Si)(Si), which leaves", "length_ang": 4.059, "bond_order": 0, "charge": -1.18, "hydrogen_bonds_accepted": 1}, {"atoms": "Si2–N1", "group": "NH₃", "length_ang": 1.969, "bond_order": 0.43, "charge": -0.77, "hydrogen_bonds_accepted": 0}, {"atoms": "Si2–F3", "group": "F", "length_ang": 1.639, "bond_order": 0.59, "charge": -0.6, "hydrogen_bonds_accepted": 0}, {"atoms": "Si2–F4", "group": "F", "length_ang": 1.701, "bond_order": 0.51, "charge": -0.61, "hydrogen_bonds_accepted": 1}, {"atoms": "Si2–O10", "group": "OH", "length_ang": 1.666, "bond_order": 0.7, "charge": -0.9, "hydrogen_bonds_accepted": 1}, {"atoms": "Si2–O11", "group": "OH", "length_ang": 1.639, "bond_order": 0.76, "charge": -0.93, "hydrogen_bonds_accepted": 1}]}], "barrier": {"at_25_C_kJ_per_mol": {"ωB97M-V": 34.5, "PBE0-D3(BJ)": 34.3, "r²SCAN-D4": 32.5, "LC-ωPBE-D3(BJ)": 35.4, "ωB97M-V in C-PCM": 40.8}, "range_over_the_methods_kJ_per_mol": 8.3, "that_range_as_percent_of_ωB97M-V's_barrier": 24, "by_ωB97M-V_it_runs": "from the separate reactants to saddle 1", "its_parts_by_ωB97M-V_kJ_per_mol": {"energy_in_a_vacuum": -46.1, "the_continuum": 22.2, "zero_point_energy": 6.2, "thermal_enthalpy": 1.2, "minus_T_times_entropy": 50.9}, "the_same_rise_by_the_structures'_B3LYP-D4_kJ_per_mol": 36.6}, "rates": [{"celsius": 25, "barrier_by_ωB97M-V_kJ_per_mol": 34.5, "log10_of_the_rate_per_second_with_1_mol_per_L_of_etchant": {"ωB97M-V": 6.7, "PBE0-D3(BJ)": 6.8, "r²SCAN-D4": 7.1, "LC-ωPBE-D3(BJ)": 6.6, "ωB97M-V in C-PCM": 5.6}, "log10_of_the_dilute_rate_constant_from_the_separate_reactants_by_ωB97M-V_L_per_mol_s": 6.7}, {"celsius": 80, "barrier_by_ωB97M-V_kJ_per_mol": 44.6, "log10_of_the_rate_per_second_with_1_mol_per_L_of_etchant": {"ωB97M-V": 6.3, "PBE0-D3(BJ)": 6.3, "r²SCAN-D4": 6.6, "LC-ωPBE-D3(BJ)": 6.1, "ωB97M-V in C-PCM": 5.3}}], "another_path": {"mechanism": "associative: the centre takes a new group, and the bond breaks afterwards", "points": ["the reactants' complex", {"point": "saddle 8", "what": "Between the two ends of its descents, Si2–O11 forms and H26 moves from O11 to N9.", "unstable_mode_per_cm": "39i", "that_mode_mostly_changes": ["Si2–O11"], "free_energy_at_25_C_kJ_per_mol": {"ωB97M-V": 38.0, "PBE0-D3(BJ)": 37.0, "r²SCAN-D4": 37.2, "LC-ωPBE-D3(BJ)": 39.4, "ωB97M-V in C-PCM": 41.8}, "energy_without_thermal_terms_by_ωB97M-V_kJ_per_mol": -21.8, "centre": "Si2", "centre's_charge": 1.96, "centre's_neighbours": [{"atoms": "Si2–N5", "group": "N(Si)(Si), which leaves", "length_ang": 1.699, "bond_order": 0.79, "charge": -1.34, "hydrogen_bonds_accepted": 0}, {"atoms": "Si2–N1", "group": "NH₂", "length_ang": 1.696, "bond_order": 0.82, "charge": -1.04, "hydrogen_bonds_accepted": 1, "angle_from_the_leaving_atom": 116}, {"atoms": "Si2–F3", "group": "F", "length_ang": 1.612, "bond_order": 0.63, "charge": -0.58, "hydrogen_bonds_accepted": 0, "angle_from_the_leaving_atom": 109}, {"atoms": "Si2–F4", "group": "F", "length_ang": 1.611, "bond_order": 0.63, "charge": -0.58, "hydrogen_bonds_accepted": 0, "angle_from_the_leaving_atom": 109}, {"atoms": "Si2–O11", "group": "OH₂", "length_ang": 3.324, "bond_order": 0, "charge": -0.85, "hydrogen_bonds_accepted": 1, "angle_from_the_leaving_atom": 84}]}, "intermediate 2", "saddle 3", "intermediate 3", "saddle 4", "intermediate 4", "saddle 5", "intermediate 5", "saddle 6", "intermediate 6", "saddle 7", "the products' complex"], "barrier_at_25_C_kJ_per_mol": {"ωB97M-V": 38.0, "PBE0-D3(BJ)": 37.0, "r²SCAN-D4": 37.2, "LC-ωPBE-D3(BJ)": 39.4, "ωB97M-V in C-PCM": 41.8}}, "net_reaction": {"about": "That bond's reaction with the neutral reagent, between separate molecules in the continuum with no explicit water, each at 1 mol/L but for water, which is pure. Against eight measured equilibria, ωB97M-V's net reactions are 28 kJ/mol (109%) too favourable for the four in which HF replaces a borate's OH, and 6 (47%) off on average for the rest.", "smiles": "N[Si](F)(F)N([SiH3])[SiH3] + O >> N[Si](O)(F)F + [SiH3]N[SiH3]", "free_energy_at_25_C_kJ_per_mol": {"ωB97M-V": -40.7, "PBE0-D3(BJ)": -38.1, "r²SCAN-D4": -44.2, "LC-ωPBE-D3(BJ)": -35.8, "CCSD(T)": -40.6, "ωB97M-V in C-PCM": -44.8}, "energy_without_thermal_terms_by_ωB97M-V_kJ_per_mol": -18.5}, "other_saddles_or_held_points": {"about": "These are the structures' own B3LYP-D4 energies, with no thermal terms, above the reactants' complex. None is on the paths above.", "list": [{"between": ["intermediate 5", "intermediate 3"], "is_a_saddle": true, "energy_kJ_per_mol": -26.8, "changing_bonds_ang": ["Si–O 2.66"]}]}, "starts_in_the_search": 9669, "series": ["Si–N(SiH₃)₂, with NH₂ or F on the centre, in which what changes is the number of F groups on the centre", "Si(NH₂)F₂–N(SiH₃)₂ with each etchant"], "structures_ang": {"the separate cluster": ["N 1.735 1.471 -0.707", "Si 0.326 1.342 0.193", "F 0.452 1.795 1.737", "F -0.692 2.445 -0.391", "N -0.315 -0.230 0.157", "Si -1.493 -0.810 1.329", "Si 0.149 -1.332 -1.137", "H 2.007 2.350 -1.144", "H 2.539 0.867 -0.544", "H -1.907 0.328 2.180", "H -2.674 -1.357 0.619", "H -0.908 -1.881 2.170", "H 1.595 -1.646 -1.083", "H -0.629 -2.575 -0.913", "H -0.184 -0.768 -2.466"], "the reactants' complex": ["N 1.380 -1.014 -1.201", "Si -0.161 -1.599 -1.522", "F -0.234 -1.982 -3.087", "F -0.437 -3.030 -0.826", "N -1.446 -0.605 -1.026", "Si -1.536 1.086 -1.505", "Si -2.813 -1.247 -0.118", "O 0.219 -2.236 2.665", "N 1.166 3.692 -0.604", "O 2.467 -2.633 1.061", "O -0.298 0.420 2.289", "O 1.620 1.296 0.584", "H 1.505 -0.176 -0.615", "H 2.115 -1.102 -1.901", "H -0.365 1.380 -2.361", "H -1.535 1.968 -0.317", "H -2.784 1.325 -2.270", "H -3.558 -2.249 -0.917", "H -2.375 -1.869 1.150", "H -3.695 -0.090 0.168", "H 0.006 -1.277 2.535", "H -0.533 -2.709 2.280", "H 1.865 4.409 -0.394", "H 1.141 3.597 -1.623", "H 0.259 4.075 -0.325", "H 2.186 -2.157 0.253", "H 1.691 -2.531 1.660", "H -0.214 0.920 3.114", "H 0.403 0.787 1.690", "H 1.470 2.202 0.153", "H 2.488 1.349 1.011"], "saddle 1": ["N -0.013 1.755 -1.771", "Si -0.375 0.118 -1.531", "F 0.919 -0.644 -0.952", "F -0.517 -0.523 -3.004", "N -1.740 -0.305 -0.609", "Si -2.166 -1.995 -0.349", "Si -2.840 0.874 0.096", "O 0.416 1.694 1.182", "N 1.121 -2.535 1.576", "O 2.824 2.040 -2.126", "O -0.193 -0.481 2.815", "O 3.170 1.533 0.567", "H -0.003 2.333 -0.929", "H -0.484 2.237 -2.538", "H -1.035 -2.835 -0.804", "H -3.386 -2.347 -1.114", "H -2.428 -2.220 1.092", "H -2.512 1.153 1.512", "H -2.809 2.130 -0.683", "H -4.197 0.275 0.045", "H 1.380 1.608 1.019", "H 0.186 0.930 1.760", "H 0.600 -3.412 1.495", "H 1.347 -2.235 0.625", "H 2.005 -2.761 2.036", "H 1.842 1.926 -2.119", "H 3.152 1.346 -2.718", "H 0.258 -1.268 2.372", "H -1.140 -0.685 2.789", "H 3.129 1.667 -0.412", "H 3.489 0.625 0.682"], "intermediate 1": ["N 0.099 1.662 -1.962", "Si -0.046 0.149 -1.139", "F 1.318 -0.740 -0.895", "F -0.326 -0.694 -2.591", "N -1.490 -0.452 -0.372", "Si -2.168 -1.958 -0.929", "Si -2.402 0.515 0.755", "O 0.401 1.067 0.469", "N 0.114 -2.942 1.960", "O 2.832 2.306 -2.308", "O 0.976 -0.440 2.473", "O 2.406 2.772 0.353", "H -0.084 2.522 -1.448", "H -0.323 1.715 -2.887", "H -1.109 -2.968 -1.161", "H -2.989 -1.827 -2.160", "H -3.056 -2.477 0.144", "H -1.944 0.384 2.160", "H -2.378 1.948 0.378", "H -3.813 0.051 0.700", "H 1.162 1.729 0.428", "H 0.610 0.461 1.267", "H -0.905 -3.017 2.018", "H 0.380 -3.244 1.020", "H 0.494 -3.636 2.609", "H 1.885 2.001 -2.300", "H 3.352 1.511 -2.502", "H 0.640 -1.387 2.299", "H 0.497 -0.138 3.260", "H 2.735 2.639 -0.571", "H 3.131 2.488 0.931"], "saddle 2": ["N -2.331 2.235 -0.334", "Si -1.168 0.984 -0.331", "F -0.566 1.551 1.209", "F -1.657 0.480 -1.900", "N -1.398 -0.636 0.318", "Si -2.283 -1.795 -0.628", "Si -0.710 -1.052 1.858", "O 1.447 2.392 2.821", "N 1.775 -2.408 -1.027", "O 0.413 1.234 -0.992", "O 2.589 1.837 0.386", "O 1.303 -0.367 -2.563", "H -3.008 2.355 -1.079", "H -2.476 2.860 0.452", "H -1.538 -2.306 -1.808", "H -3.595 -1.276 -1.087", "H -2.565 -2.971 0.237", "H -0.857 -2.519 2.046", "H -1.376 -0.400 3.016", "H 0.743 -0.757 1.928", "H 1.629 1.733 3.508", "H 0.627 2.083 2.384", "H 2.566 -2.978 -1.337", "H 1.999 -2.076 -0.086", "H 0.973 -3.038 -0.939", "H 1.181 1.500 -0.403", "H 0.815 0.474 -1.793", "H 3.020 2.626 0.025", "H 2.329 2.079 1.309", "H 1.485 -1.229 -1.968", "H 0.634 -0.617 -3.221"], "intermediate 2": ["N -0.711 -1.697 0.411", "Si -0.943 0.028 0.536", "F 0.136 0.266 -0.827", "F -1.936 -0.193 1.937", "N -2.226 0.890 -0.305", "Si -1.877 1.683 -1.813", "Si -3.818 0.911 0.396", "O 1.610 -2.433 1.785", "N 2.732 1.243 0.487", "O 0.159 0.939 1.442", "O 3.405 -1.420 -0.060", "O 1.707 -1.406 -2.278", "H -0.463 -2.070 -0.503", "H 0.759 -2.147 1.338", "H -1.571 0.748 -2.926", "H -0.773 2.669 -1.709", "H -3.089 2.444 -2.218", "H -4.344 -0.449 0.673", "H -3.918 1.719 1.638", "H -4.742 1.531 -0.590", "H 1.647 -1.914 2.603", "H 2.815 -1.829 0.620", "H 1.764 1.188 0.890", "H 2.712 1.795 -0.376", "H 3.064 0.267 0.274", "H 3.369 1.691 1.153", "H -0.073 1.032 2.376", "H 2.893 -1.493 -0.899", "H 1.095 -0.778 -1.839", "H 2.042 -0.931 -3.053", "H -1.427 -2.282 0.837"], "saddle 3": ["N 0.503 -0.668 -1.292", "Si 0.046 0.825 -0.424", "F 0.000 1.668 -1.942", "F 0.158 -0.026 1.062", "N -1.668 1.115 -0.179", "Si -2.577 1.942 -1.415", "Si -2.418 0.544 1.287", "O 3.060 1.412 2.070", "N -1.666 -2.055 -1.708", "O 1.219 1.892 0.143", "O 2.312 -2.585 0.184", "O 3.012 -1.285 2.501", "H 0.916 -0.504 -2.212", "H 1.124 -1.299 -0.765", "H -2.138 3.341 -1.643", "H -3.993 2.008 -0.966", "H -2.578 1.222 -2.714", "H -3.846 0.954 1.255", "H -2.404 -0.936 1.411", "H -1.833 1.133 2.517", "H 2.368 1.604 1.387", "H 2.783 1.905 2.856", "H -1.471 -2.929 -2.205", "H -2.339 -1.519 -2.263", "H 3.888 -1.529 2.834", "H -2.112 -2.291 -0.816", "H 1.471 2.579 -0.491", "H 2.610 -2.117 1.004", "H 3.050 -0.303 2.368", "H 3.121 -2.717 -0.332", "H -0.599 -1.380 -1.512"], "intermediate 3": ["N -0.242 -1.694 -0.815", "Si -0.382 0.116 -0.370", "F 0.453 0.434 -1.833", "F -1.204 -0.434 1.057", "N -1.799 0.970 -0.909", "Si -1.712 1.889 -2.394", "Si -3.268 0.898 0.036", "O 2.018 -0.919 2.389", "N 2.930 1.979 -0.556", "O 0.817 0.755 0.564", "O -0.491 -1.728 3.382", "O 2.115 -2.755 0.366", "H 0.640 -2.107 -0.419", "H -1.015 -2.256 -0.446", "H -0.613 2.885 -2.383", "H -2.984 2.644 -2.528", "H -1.580 1.037 -3.601", "H -3.781 -0.485 0.188", "H -3.130 1.512 1.379", "H -4.306 1.669 -0.694", "H 1.610 -0.247 1.791", "H 1.246 -1.272 2.883", "H 3.575 2.369 0.136", "H 2.644 2.753 -1.160", "H 2.910 -2.596 -0.165", "H 3.476 1.341 -1.139", "H 1.600 1.209 0.094", "H -0.668 -2.676 3.283", "H 2.183 -2.124 1.129", "H -0.840 -1.322 2.562", "H -0.202 -1.844 -1.828"], "saddle 4": ["N -0.987 -1.460 0.542", "Si -0.374 -0.249 -0.861", "F 0.508 0.404 -2.134", "F -0.915 -1.452 -1.903", "N -1.806 0.784 -0.852", "Si -1.809 2.126 0.245", "Si -3.113 0.448 -1.937", "O 1.426 -0.386 2.706", "N 2.551 2.219 -0.354", "O 0.614 0.443 0.305", "O 1.554 -1.917 -0.937", "O 2.140 -2.777 1.605", "H -1.872 -1.908 0.290", "H -0.320 -2.212 0.737", "H -1.712 1.699 1.666", "H -3.092 2.859 0.090", "H -0.712 3.094 -0.013", "H -2.677 0.413 -3.357", "H -3.774 -0.852 -1.643", "H -4.140 1.512 -1.806", "H 1.069 -0.040 1.841", "H 0.661 -0.429 3.300", "H 2.929 2.695 0.468", "H 2.209 2.948 -0.985", "H 1.922 -1.947 2.102", "H 3.343 1.774 -0.824", "H 1.321 1.099 -0.001", "H 1.829 -2.277 -0.058", "H 3.074 -2.952 1.796", "H 1.289 -2.691 -1.455", "H -1.138 -0.967 1.426"], "intermediate 4": ["N -0.789 -1.374 -1.740", "Si -0.224 -0.050 -0.373", "F 0.598 0.737 -1.645", "F -0.970 -1.093 0.756", "N -1.760 0.897 -0.659", "Si -1.791 2.077 -1.915", "Si -3.129 0.571 0.337", "O 1.155 0.106 3.250", "N 3.564 0.069 -0.558", "O 0.415 1.015 0.857", "O 1.293 -1.089 -0.191", "O 1.707 -2.317 2.164", "H -0.861 -0.950 -2.669", "H -0.139 -2.159 -1.821", "H -0.808 3.179 -1.728", "H -3.136 2.712 -1.957", "H -1.555 1.501 -3.269", "H -4.218 1.529 0.003", "H -3.696 -0.793 0.143", "H -2.853 0.732 1.790", "H 0.837 0.472 2.374", "H 0.382 0.134 3.833", "H 3.819 0.109 -1.548", "H 4.330 -0.403 -0.070", "H 1.492 -1.506 2.695", "H 3.540 1.033 -0.217", "H -0.140 1.800 0.957", "H 1.376 -1.602 0.661", "H 1.036 -2.970 2.411", "H 2.234 -0.598 -0.351", "H -1.708 -1.768 -1.521"], "saddle 5": ["N -0.879 -1.486 -1.649", "Si -0.288 -0.098 -0.352", "F 0.287 0.767 -1.712", "F -0.811 -1.193 0.858", "N -1.941 0.688 -0.464", "Si -2.216 1.875 -1.683", "Si -3.164 0.203 0.648", "O 1.534 0.211 3.040", "N 3.343 0.467 -0.822", "O 0.360 1.049 0.801", "O 1.322 -0.954 -0.352", "O 2.013 -2.232 1.958", "H -0.175 -2.216 -1.786", "H -1.736 -1.950 -1.338", "H -1.322 3.061 -1.579", "H -3.609 2.387 -1.561", "H -2.086 1.345 -3.069", "H -4.384 1.026 0.425", "H -3.585 -1.217 0.489", "H -2.783 0.393 2.074", "H 1.056 0.546 2.226", "H 0.870 0.209 3.744", "H 4.198 0.072 -0.420", "H 3.221 1.402 -0.424", "H 2.963 -2.418 1.981", "H 3.501 0.581 -1.826", "H -0.283 1.745 0.996", "H 1.528 -1.482 0.462", "H 1.899 -1.391 2.473", "H 2.241 -0.305 -0.570", "H -1.074 -1.085 -2.569"], "intermediate 5": ["N -1.108 -2.286 -0.668", "Si -0.406 -0.621 0.182", "F 0.360 -0.319 -1.325", "F -1.211 -1.110 1.628", "N -1.931 0.260 -0.382", "Si -1.868 1.133 -1.863", "Si -3.352 0.171 0.583", "O 2.223 0.701 2.817", "N 2.383 1.680 -0.610", "O 0.276 0.838 0.928", "O 1.015 -1.551 0.650", "O 3.412 -0.920 -0.313", "H -1.562 -2.096 -1.564", "H -0.362 -2.964 -0.841", "H -3.141 1.885 -2.046", "H -1.726 0.271 -3.072", "H -0.778 2.145 -1.916", "H -3.850 -1.218 0.787", "H -3.221 0.793 1.929", "H -4.455 0.904 -0.102", "H 1.490 0.735 2.151", "H 2.884 0.120 2.413", "H 1.514 1.489 -0.043", "H 2.128 1.907 -1.576", "H 2.945 0.799 -0.586", "H 2.918 2.455 -0.207", "H -0.396 1.524 1.045", "H 1.031 -1.736 1.598", "H 4.059 -1.047 0.397", "H 2.531 -1.193 0.080", "H -1.801 -2.749 -0.075"], "saddle 6": ["N -1.363 2.691 0.608", "Si -0.987 0.834 0.053", "F -2.382 0.400 0.972", "F -2.019 1.136 -1.300", "N -0.813 -1.007 -0.514", "Si -1.461 -2.207 0.613", "Si -1.274 -1.299 -2.199", "O 2.595 0.057 1.879", "N 1.757 -1.506 -0.576", "O 0.392 1.364 -0.853", "O 0.027 0.640 1.451", "O 2.892 2.099 -0.066", "H -1.787 2.739 1.538", "H -2.001 3.170 -0.035", "H -1.108 -1.886 2.010", "H -2.927 -2.368 0.471", "H -0.834 -3.512 0.273", "H -0.819 -2.677 -2.532", "H -2.737 -1.259 -2.416", "H -0.570 -0.366 -3.104", "H 2.778 0.057 2.830", "H 1.628 0.282 1.786", "H 2.192 -1.027 -1.369", "H 0.451 -1.236 -0.529", "H 1.943 -2.507 -0.674", "H 2.217 -1.173 0.279", "H 0.188 1.584 -1.771", "H -0.472 0.385 2.238", "H 3.019 1.474 0.675", "H 1.980 1.873 -0.379", "H -0.502 3.243 0.641"], "intermediate 6": ["N -1.437 2.711 0.662", "Si -1.034 0.885 0.102", "F -2.388 0.367 1.026", "F -2.098 1.137 -1.225", "N -0.823 -0.991 -0.511", "Si -1.508 -2.220 0.604", "Si -1.264 -1.253 -2.233", "O 2.608 0.140 1.983", "N 1.953 -1.630 -0.586", "O 0.314 1.422 -0.830", "O 0.011 0.648 1.461", "O 2.966 1.818 -0.274", "H -2.174 2.750 1.373", "H -1.749 3.296 -0.119", "H -1.138 -1.923 1.999", "H -2.970 -2.301 0.417", "H -0.907 -3.519 0.215", "H -0.742 -2.596 -2.593", "H -2.731 -1.266 -2.387", "H -0.610 -0.246 -3.087", "H 2.794 0.528 2.850", "H 1.646 0.325 1.814", "H 2.422 -1.162 -1.364", "H 0.232 -1.173 -0.497", "H 2.134 -2.630 -0.688", "H 2.423 -1.322 0.268", "H 0.085 1.685 -1.730", "H -0.464 0.371 2.255", "H 3.050 1.274 0.536", "H 2.012 1.709 -0.503", "H -0.611 3.164 1.063"], "saddle 7": ["N -0.740 -2.193 0.274", "Si -1.153 -1.430 -1.444", "F -2.638 -1.000 -0.769", "F -1.676 -2.901 -2.012", "N -0.507 0.731 -0.276", "Si -1.842 1.303 0.721", "Si 0.192 1.818 -1.468", "O 1.154 -0.703 1.921", "N 1.405 1.929 2.714", "O -1.403 -0.453 -2.807", "O 0.517 -1.567 -1.767", "O 2.771 -1.243 -0.272", "H -0.162 -1.605 0.903", "H -1.591 -2.436 0.788", "H -2.209 0.259 1.700", "H -1.444 2.521 1.479", "H -2.977 1.673 -0.150", "H -0.912 2.478 -2.199", "H 1.098 1.107 -2.392", "H 0.985 2.874 -0.781", "H 1.278 0.243 2.232", "H 0.232 0.363 0.339", "H 1.476 2.537 1.895", "H 2.221 2.126 3.298", "H 0.766 -1.175 -2.616", "H 0.587 2.247 3.240", "H -2.292 -0.079 -2.868", "H 1.865 -0.870 1.264", "H 3.250 -2.085 -0.273", "H 1.961 -1.405 -0.819", "H -0.213 -3.062 0.146"], "the products' complex": ["N -1.156 1.843 -1.534", "Si -0.289 0.210 -2.213", "F -0.698 0.760 -3.703", "F 0.336 -1.214 -2.903", "N -0.820 -0.902 1.655", "Si -0.798 0.525 2.647", "Si -1.169 -2.525 2.172", "O 1.925 -1.035 0.532", "N 1.679 2.899 -0.275", "O -1.432 -0.619 -1.328", "O 1.164 0.640 -1.590", "O 1.546 -3.176 -1.262", "H -0.738 2.698 -1.914", "H -2.148 1.867 -1.790", "H -0.306 1.654 1.820", "H 0.111 0.291 3.795", "H -2.134 0.894 3.188", "H -0.601 -3.485 1.195", "H -2.626 -2.799 2.296", "H -0.543 -2.715 3.503", "H 1.766 -0.428 -0.225", "H 1.068 -1.021 1.010", "H 1.146 2.963 0.595", "H -1.108 -0.718 0.682", "H 2.668 2.898 -0.013", "H 1.514 3.769 -0.788", "H -1.409 -1.581 -1.445", "H 1.314 1.532 -1.107", "H 1.734 -2.532 -0.544", "H 1.123 -2.618 -1.940", "H -1.117 1.924 -0.513"], "saddle 8": ["N -1.728 -0.974 1.234", "Si -0.153 -1.536 1.522", "F -0.304 -3.081 1.958", "F 0.531 -0.840 2.803", "N 0.923 -1.436 0.212", "Si 2.109 -0.158 -0.026", "Si 0.922 -2.690 -1.027", "O -2.612 -1.321 -1.447", "N 1.283 2.954 2.477", "O -0.629 2.616 -1.738", "O -0.650 1.694 0.920", "O -1.010 0.233 -3.027", "H -2.466 -1.300 1.859", "H -1.752 0.049 1.147", "H 1.638 0.849 -1.001", "H 3.323 -0.804 -0.589", "H 2.438 0.484 1.261", "H 1.124 -2.041 -2.346", "H 2.022 -3.657 -0.799", "H -0.377 -3.398 -0.999", "H -2.563 -2.260 -1.682", "H -0.159 -0.217 -3.137", "H 2.108 3.207 1.926", "H 0.985 3.802 2.963", "H 1.606 2.301 3.195", "H 0.044 2.174 1.454", "H -1.402 3.165 -1.940", "H -0.606 2.067 0.013", "H -2.310 -1.278 -0.503", "H -0.782 1.768 -2.228", "H -1.551 -0.370 -2.456"]}, "run_times": ["search by a learned potential (OrbMol-v2) plus a model of solvation (31 atoms): 819 s on 32 vCPUs (AMD EPYC).", "convergence of saddles, with the descents to their ends, by B3LYP-D4 in C-PCM water, in PySCF, 10 runs (31 atoms): 440 to 2,163 s each on 16 vCPUs (AMD EPYC, Intel Xeon).", "relaxation of the lowest candidates by B3LYP-D4 in C-PCM water, in PySCF, 8 runs (31 atoms): 427 to 753 s each on 16 vCPUs (AMD EPYC, Intel Xeon).", "vibrations by B3LYP-D4 in C-PCM water, in PySCF, 16 runs (31 atoms): 610 to 1,654 s each on 32 vCPUs (AMD EPYC, Intel Xeon).", "def2-TZVPD single points in PySCF, in four functionals in SMD water, and in ωB97M-V also in C-PCM and a vacuum, 18 runs (31 atoms): 500 to 1,238 s each on 8 vCPUs (AMD EPYC, Intel Xeon).", "search by a learned potential (OrbMol-v2) plus a model of solvation, 2 runs (15 to 16 atoms): 185 to 433 s each on 16 vCPUs (AMD EPYC).", "relaxation of the lowest candidates by B3LYP-D4 in C-PCM water, in PySCF, 5 runs (3 to 16 atoms): 17 to 172 s each on 4 vCPUs (AMD EPYC).", "vibrations by B3LYP-D4 in C-PCM water, in PySCF (15 atoms): 190 s on 16 vCPUs (AMD EPYC).", "vibrations by B3LYP-D4 in C-PCM water, in PySCF, 4 runs (3 to 16 atoms): 7 to 267 s each on 4 vCPUs (AMD EPYC).", "search by a learned potential (OrbMol-v2) plus a model of solvation, 3 runs (3 to 10 atoms): 10 to 170 s each on 4 vCPUs (AMD EPYC).", "def2-TZVPD single points in PySCF, in four functionals in SMD water, and in ωB97M-V also in C-PCM and a vacuum, 5 runs (3 to 16 atoms): 18 to 171 s each on 4 vCPUs (AMD EPYC)."]}